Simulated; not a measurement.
{"film": "amorphous TiSi₂O₆", "gas": "Ar", "method": "Plane-wave PAW DFT in VASP 6.6.1, at Γ, in fixed periodic cells with one neutral molecule or atom of the gas. The learned potential PET-MAD-S 1.6, with D3, proposed the sites and paths, and chose the optimiser's steps. Any structure here was then relaxed on r²SCAN+rVV10's own forces, with a cutoff of 400 eV and VASP's standard PAW datasets for most non-metals. Those settings also gave the vibrations, and leave multiple bonds such as N₂'s about 1% too long. Energies are single points at those structures, with more accurate datasets and a cutoff of 600 eV, in r²SCAN+rVV10, rev-vdW-DF2, PBE0-D3(BJ) and r²SCAN. The last lacks long-range dispersion, and any of them may prefer another site or path than the first's. Spin is assumed to be absent. Energies have no zero-point or thermal term, unless they say so.", "cells": "The film is modelled by 5 periodic cells, with no surface, which were chosen from 8 for a low energy and a wide gap. They were quenched from the melt, with springs to keep hot anions from pairing: 3 by the learned potential NEP89, under 1 GPa, at a median of about 10 K/ps and 2 by the learned potential PET-MAD-S 1.6 at a median of about 300 K/ps. The learned potential PET-MAD-S 1.6 then annealed each briefly and kept whichever of 210 or more local disturbances lowered it, and r²SCAN+rVV10 relaxed it to zero stress. This case tried 5 of them, with their atoms relaxed again in VASP.", "check_against_measurements": "This case has no verdict of its own. r²SCAN+rVV10's medians, with zero-point energy, were compared with measurements by marks that were set beforehand. For He, Ne, H₂, O₂, Ar and N₂ in plain, melt-quenched amorphous SiO₂ they're 0.07 eV from silica glass's heats of solution on average, and five bind too strongly. That passes the mark of 0.1 eV, but is 64% of their mean size, so it shows little more than that they're small. SiO₂ of ordinary density that was built by bond switching does the same.", "known_errors": "These are in r²SCAN+rVV10, with percentages of the values' mean size. A case's cells scatter by 0.12 eV (33%) on average, as a standard deviation, so a median of five is itself rough. In cells of 22 films, nearly all of light elements, eight k-points, relaxing at the final settings, or single points in a second code (our DFT code) each moved the value by at most 0.006 eV (under 2%) on average, as did eight copies of the cell with one molecule, in the learned potential. A harder search from another seed found a site more than 0.05 eV lower in 1 of 30 cells, by 0.38 eV (57% of that one).", "film_alone": {"atoms_in_a_cell": {"O": 72, "Si": 24, "Ti": 12}, "density_g_per_cm3": 2.49, "median_gap_at_Γ_eV": {"r²SCAN+rVV10": 3.71, "rev-vdW-DF2": 3.31, "PBE0-D3(BJ)": 5.78, "r²SCAN": 3.71}}, "definitions": "A cell's energy of solution is that of moving one molecule or atom from the vacuum to the lowest site found in that cell, and is negative where it binds. The gas has to stay whole, with no new covalent bond, though it may bind to a metal's ion, and H₂O, NH₃, HF and H₂ to any cation. The potential relaxed it from dozens of starts in each cell, and r²SCAN+rVV10 from the lowest few of those. A real film also has rare sites that cells so small lack, which could hold the first of a gas more tightly. The gas's vibrations are harmonic, with the film held. One whose force constant is negative or under 0.05 eV/Å² is listed as soft, and is raised to that wherever it's used. The film's strain energy is that of its atoms as they stand, with the gas taken away, minus the relaxed film's. Two of the film's atoms count as bonded up to 0.33 Å beyond their covalent radii's sum, but not a metal to a metal, Si or Ge, nor two cations that only share an edge. A bond is listed as broken or made only if their distance also changes by more than 0.5 Å.", "cells_with_a_value": 5, "median_energy_of_solution_eV": {"r²SCAN+rVV10": -0.27, "rev-vdW-DF2": -0.22, "PBE0-D3(BJ)": -0.23, "r²SCAN": -0.06}, "methods_with_dispersion_agree": {"on_the_sign": true, "spread_eV": 0.05, "as_a_percent_of_r²SCAN+rVV10's": 19}, "r²SCAN+rVV10's_median_with_the_gas's_zero-point_energy_eV": -0.26, "by_cell": {"cell 1": {"energy_above_the_free_gas_eV": {"r²SCAN+rVV10": -0.27, "rev-vdW-DF2": -0.22, "PBE0-D3(BJ)": -0.23, "r²SCAN": -0.06}, "r²SCAN+rVV10": {"zero-point_energy_above_the_free_gas's_eV": 0.01, "gas's_wavenumbers_per_cm": [50, 60, 90], "nearest_contacts_Å": "Ar···O 3.14, Ar···O 3.19, Ar···O 3.29, Ar···O 3.41, Ar···O 3.42, Ar···O 3.48", "gas's_Bader_charge": 0.0, "from_its_centre_to_the_untouched_film's_nearest_atom_Å": 3.07, "film's_largest_move_Å": "O 0.06", "film's_strain_energy_eV": 0.01, "film's_bonds_changed": "none", "film's_atoms_within_4_Å_of_that_centre": "O 1.24 2.49 -1.45; O -1.75 -2.51 -0.90; O 2.47 -2.05 0.71; O -1.56 -2.48 1.75; O -0.06 2.04 2.74; O -2.84 1.98 0.37; O -1.83 0.10 2.99; Si -1.30 -3.34 0.41; O 2.02 0.43 -2.96; O 2.39 2.09 1.76; O 0.29 -3.71 0.33; Si 0.35 3.66 -0.79; O -1.21 3.40 -1.12; O 0.57 3.70 0.81; O -3.66 -0.50 1.00; Si 1.10 2.99 2.14; Ti -2.74 -1.27 2.37; Si -0.67 0.93 3.73; Si 2.37 1.93 -2.44"}}, "cell 2": {"energy_above_the_free_gas_eV": {"r²SCAN+rVV10": -0.26, "rev-vdW-DF2": -0.2, "PBE0-D3(BJ)": -0.24, "r²SCAN": -0.06}, "r²SCAN+rVV10": {"zero-point_energy_above_the_free_gas's_eV": 0.01, "gas's_wavenumbers_per_cm": [30, 50, 90], "nearest_contacts_Å": "Ar···O 3.13, Ar···O 3.19, Ar···O 3.35, Ar···O 3.45, Ar···O 3.48, Ar···O 3.50", "gas's_Bader_charge": 0.0, "from_its_centre_to_the_untouched_film's_nearest_atom_Å": 3.08, "film's_largest_move_Å": "O 0.06", "film's_strain_energy_eV": 0.0, "film's_bonds_changed": "none", "film's_atoms_within_4_Å_of_that_centre": "O -0.10 -0.64 3.06; O 0.60 -0.59 -3.08; O -0.93 1.68 -2.74; O -3.02 1.51 0.74; O 1.47 3.15 0.18; O 0.53 -3.11 1.53; O 3.56 0.34 -0.11; O 1.37 1.71 3.07; O -1.59 3.38 -0.54; Si -0.39 0.50 -3.74; O -3.26 -1.58 1.41; Ti -3.90 -0.08 0.63; Si 0.48 0.62 3.89; Si 2.17 -0.98 -3.19; O 2.53 -2.18 -2.17"}}, "cell 3": {"energy_above_the_free_gas_eV": {"r²SCAN+rVV10": -0.04, "rev-vdW-DF2": 0.06, "PBE0-D3(BJ)": 0.04, "r²SCAN": 0.2}, "r²SCAN+rVV10": {"zero-point_energy_above_the_free_gas's_eV": 0.02, "gas's_wavenumbers_per_cm": [60, 100, 160], "nearest_contacts_Å": "Ar···O 2.95, Ar···O 2.98, Ar···O 2.99, Ar···O 3.01, Ar···O 3.18, Ar···O 3.25", "gas's_Bader_charge": 0.0, "from_its_centre_to_the_untouched_film's_nearest_atom_Å": 2.72, "film's_largest_move_Å": "Ti 0.76", "film's_strain_energy_eV": 0.06, "film's_bonds_changed": {"broken": {"Ti–O": 1}, "made": {"Ti–O": 1}}, "film's_atoms_within_4_Å_of_that_centre": "O -1.88 1.03 2.02; O 0.26 -0.40 -2.94; O 1.23 -2.34 -1.41; O 0.42 2.33 1.86; O 2.28 2.21 0.12; O 2.84 -1.49 0.57; O -1.44 -2.93 -0.27; Si 1.58 -1.27 -2.59; O -0.21 -2.61 2.07; Si -2.97 -0.08 1.57; Si 1.13 3.17 0.70; O -3.44 0.23 0.06; O 2.80 -0.33 -2.07; O -2.57 -1.67 1.71; O 0.01 3.53 -0.43; Si -0.99 2.26 2.61; Si -1.63 -2.96 1.34; Ti -0.21 -3.53 -1.42"}}, "cell 4": {"energy_above_the_free_gas_eV": {"r²SCAN+rVV10": -0.28, "rev-vdW-DF2": -0.24, "PBE0-D3(BJ)": -0.25, "r²SCAN": -0.07}, "r²SCAN+rVV10": {"zero-point_energy_above_the_free_gas's_eV": 0.01, "gas's_wavenumbers_per_cm": [50, 50, 70], "nearest_contacts_Å": "Ar···O 3.25, Ar···O 3.29, Ar···O 3.38, Ar···O 3.38, Ar···O 3.42, Ar···O 3.52", "gas's_Bader_charge": 0.0, "from_its_centre_to_the_untouched_film's_nearest_atom_Å": 3.23, "film's_largest_move_Å": "O 0.02", "film's_strain_energy_eV": 0.0, "film's_bonds_changed": "none", "film's_atoms_within_4_Å_of_that_centre": "O 0.79 -2.74 -1.57; O -0.37 3.16 -0.85; O 2.21 -0.04 2.55; O -2.57 -2.02 0.84; O -1.62 2.53 1.63; O 2.39 2.26 1.24; O 0.55 0.72 -3.42; O -0.41 -2.87 2.06; O 2.61 -0.63 -2.36; O 3.54 -0.69 0.37; O 2.15 -2.52 1.57; Si 3.06 -1.22 1.84; Si -1.91 -2.35 2.29; Si -1.27 3.58 0.44; O -1.85 -1.03 3.24; Si 2.40 1.56 2.72"}}, "cell 5": {"energy_above_the_free_gas_eV": {"r²SCAN+rVV10": -0.28, "rev-vdW-DF2": -0.27, "PBE0-D3(BJ)": -0.13, "r²SCAN": -0.05}, "r²SCAN+rVV10": {"zero-point_energy_above_the_free_gas's_eV": 0.01, "gas's_wavenumbers_per_cm": [30, 50, 70], "nearest_contacts_Å": "Ar···O 3.33, Ar···O 3.38, Ar···O 3.38, Ar···O 3.45, Ar···O 3.49, Ar···O 3.61", "gas's_Bader_charge": 0.0, "from_its_centre_to_the_untouched_film's_nearest_atom_Å": 3.26, "film's_largest_move_Å": "O 0.71", "film's_strain_energy_eV": 0.02, "film's_bonds_changed": {"made": {"Ti–O": 1}}, "film's_atoms_within_4_Å_of_that_centre": "O 2.23 2.18 -1.16; O -2.41 2.36 -0.10; O -0.22 -2.82 1.86; O -0.35 -3.31 -0.90; O -0.97 -0.55 3.30; O -0.13 3.45 -1.06; O 1.92 -2.48 -1.81; O -3.15 -1.29 1.44; O 3.06 -0.16 -2.10; Si -1.32 3.55 0.03; O 1.97 0.64 3.22; Si -0.76 -3.71 0.59; Si 3.45 1.13 -1.23; O -3.15 -1.92 -1.10; Ti 0.30 -2.75 -2.70; O 3.84 0.70 0.27; Ti -2.73 -0.29 2.86"}}}, "notes_on_the_results": {"doubts": ["At cell 3's lowest site, the film has settled 0.09 eV below its first form, even with the gas taken out, so that energy counts from the settled film."]}, "run_times": ["r²SCAN+rVV10 relaxation and vibrations of the free gas, in VASP (1 atoms): 98 s on 16 vCPUs (Intel Xeon).", "single points in r²SCAN+rVV10, then rev-vdW-DF2, then r²SCAN, then PBE0-D3(BJ), in VASP, 17 runs (1 to 109 atoms): 177 to 4,213 s each on 16 vCPUs (AMD EPYC, Intel Xeon).", "r²SCAN+rVV10 relaxation of the film alone, in VASP, 13 runs (108 atoms): 291 to 1,948 s each on 16 vCPUs (AMD EPYC, Intel Xeon).", "the search for sites and paths with the learned potential PET-MAD-S 1.6, 5 runs (109 atoms): 1,948 to 3,028 s each on 16 vCPUs (AMD EPYC, Intel Xeon).", "r²SCAN+rVV10 relaxation of the gas at a site, in VASP, 15 runs (109 atoms): 179 to 1,035 s each on 16 vCPUs (AMD EPYC, Intel Xeon).", "r²SCAN+rVV10 search for the saddle at a top, in VASP, 10 runs (109 atoms): 526 to 947 s each on 16 vCPUs (AMD EPYC, Intel Xeon).", "r²SCAN+rVV10 relaxations from both sides of the highest top, in VASP, 5 runs (109 atoms): 1,723 to 3,785 s each on 16 vCPUs (AMD EPYC, Intel Xeon).", "single points in r²SCAN+rVV10, in VASP, 10 runs (108 atoms): 405 to 733 s each on 16 vCPUs (AMD EPYC, Intel Xeon).", "r²SCAN+rVV10 vibrations of the gas in the held film, in VASP, 10 runs (109 atoms): 680 to 1,059 s each on 16 vCPUs (AMD EPYC, Intel Xeon)."]}